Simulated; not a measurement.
{"formula": "HfRuSi", "space_group": "P-62m", "property": "Bader charges", "method": {"name": "r²SCAN, with Bader's analysis of the density", "program": "our DFT code", "known_error": "In our tests on over 100 crystals, our DFT code's and VASP's mean charges of an element differed by 0.01 e in the median, and by about 0.3 e at most, in perchlorates, where our DFT code's match a calculation with all the electrons."}, "notes": ["Sites are numbered by element in the order of the structure's list, and are given only where an element's atoms differ by 0.05 e or more.", "A Bader charge is not an oxidation state: in a salt it's usually smaller, and in an alloy it also counts how the atoms share the space.", "Our own script averages the atoms' charges, and gives any maximum of the density on a bond between two like atoms of a non-metal or metalloid to those atoms.", "Electrons between the atoms, as in an electride, count as an atom's unless the density has a maximum there.", "The values leave out spin–orbit coupling.", "The remaining notes are on the crystal's structure and ground state.", "A real form can lie above another if it is made at high pressure or temperature. DFT can also misrank two forms, as r²SCAN puts rutile above anatase, and hcp Co above bcc."], "caution": "The crystal's structure or ground state is in some doubt; see the notes after the results.", "values": {"mean_charges_e": {"Hf": 1.68, "Ru": -0.99, "Si": -0.7}, "charges_of_unlike_sites_e": {"Si1": 0.07, "Si2": -1.08}, "mean_basin_volumes_Å3": {"Hf": 12.8, "Ru": 18.3, "Si": 15.4}}, "structure": {"cell": {"a": 6.626, "c": 3.671}, "sites": [["Hf", "3f", 0.415, 0, 0], ["Ru", "3g", 0.7545, 0, 0.5], ["Si", "1a", 0, 0, 0], ["Si", "2d", "1/3", "2/3", 0.5]], "relaxed_in": "r²SCAN", "starting_structure": "a calculated one from the Materials Project"}, "ground_state": {"method": "r²SCAN", "program": "our DFT code", "energy_above_hull_meV_per_atom": 12, "magnetic_order": "none"}, "notes_on_the_results": {"notes": ["The remaining notes are on the crystal's structure and ground state.", "The crystal lies 12 meV per atom above another structure of this formula, one from the Materials Project in space group Ima2."]}, "run_times": {"this_property": ["Our DFT code, r²SCAN single point with Bader charges (9 atoms, 896 k-points): 25 s on 4 vCPUs (AMD EPYC)."]}}